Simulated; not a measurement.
{"formula": "V2C", "space_group": "Pbcn", "property": "electric field gradients and quadrupole couplings", "method": {"name": "r²SCAN", "program": "dft", "known_error": "In our tests on 74 crystals, 83 quadrupole couplings of various elements lay typically 10% from the measured ones, and within 25% four times in five, though small ones can be far off."}, "notes": ["The gradients are for atoms at rest. Vzz is the tensor's principal value of largest size. A coupling is the size of eQVzz/h, for the isotope's tabulated quadrupole moment Q (Stone, IAEA, INDC(NDS)-0833, 2021).", "The remaining notes are on the crystal's structure and ground state.", "A real form can lie above another if it is made at high pressure or temperature. DFT can also misrank two forms, as r²SCAN puts rutile above anatase, and hcp Co above bcc."], "caution": "Some of these results are doubtful; see the notes after them.", "structure": {"cell": {"a": 4.511, "b": 5.738, "c": 5.002}, "sites": [["V", "8d", 0.2427, 0.1169, 0.0757], ["C", "4c", 0, 0.3746, 0.25]], "relaxed_in": "r²SCAN", "starting_structure": "a measured one from the Crystallography Open Database"}, "values": {"sites": {"V": {"Vzz_1e21_V_per_m2": -5.04, "asymmetry": 0.67, "Vzz_axis": "at 42° to its shortest bond (to C)", "isotope": "51V", "quadrupole_coupling_size_MHz": 6.34, "highest_NQR_line_MHz": 1.29}, "C": {"Vzz_1e21_V_per_m2": -0.3, "asymmetry": 0.52}}}, "ground_state": {"method": "r²SCAN", "program": "dft", "energy_above_hull_meV_per_atom": 9, "magnetic_order": "none"}, "notes_on_the_results": {"notes": ["By Löwdin's projections, V's d orbitals hold 3.88 electrons, and dxy + dx²−y² − (dxz + dyz)/2 − dz² is 0.00, with z along the axis of Vzz. These counts move charge from anions to cations, so they compare only between sites with like neighbours, and to about 0.03 electron. A positive imbalance makes Vzz more positive, but uneven p orbitals, which aren't counted, often outweigh it.", "At C, a coarser mesh of k-points may change the gradient by up to a quarter, or by 0.04 × 10²¹ V/m² where it is small.", "The remaining notes are on the crystal's structure and ground state.", "The crystal lies 9 meV per atom above another structure of this formula, one built by analogy with a form of Nb₂C, in space group Pnma."]}, "run_times": {"this_property": ["r²SCAN single point with electric field gradients (12 atoms, 1,440 k-points): 7 s on 16 vCPUs (AMD EPYC).", "r²SCAN single point with electric field gradients (12 atoms, 672 k-points): 18 s on 4 vCPUs (AMD EPYC).", "r²SCAN single point (12 atoms, 672 k-points): 30 s on 4 vCPUs (AMD EPYC).", "Together these used 5.1 vCPU-minutes."]}}